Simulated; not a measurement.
{"formula": "Na4HgBr4", "space_group": "I4/m", "property": "orbital make-up of the electronic states", "method": {"name": "r²SCAN+rVV10, with Löwdin's projections of the states", "program": "our DFT code", "known_error": "In our tests on 61 crystals, our DFT code and VASP agreed within 0.05 eV on a centre and 1 point on a share nine times in ten, but another choice of orbitals often changes a share by 10 to 60% of itself, and typically moves a centre by 0.1 eV, or by 0.3 for an early metal's d and 0.7 for a metal's p."}, "notes": ["Our DFT code projects the states on free atoms' orbitals, made orthogonal by Löwdin's method, and our own script averages over energy, so counts and shares are approximate.", "A shell's centre is the mean energy of the middle 80% of its filled states, over all its element's atoms, and its marks are the means around their 10% and 90% points. Its count includes its share of the bonds, so a formally empty shell has one too.", "Energies are from the valence-band top, and states are counted down to −17 eV. A shell may have gaps between its marks, so its centre is a mean and needn't be a level. Weight in a distant band can pull a mark far out, and the centre too.", "The shares of the highest filled and the lowest empty state are means over any states that are degenerate with them. Those within 0.3 eV can differ, since a flatter band nearby can outweigh that state.", "These states are calculated without spin–orbit coupling, which would split Br 4p and Hg 5d.", "The remaining notes are on the crystal's structure and ground state.", "The gap in r²SCAN+rVV10 is typically 20 to 30% too narrow, by our tests.", "With spin–orbit coupling a gap in r²SCAN+rVV10 is usually too narrow, so it needn't be nearer the real one than the gap without."], "structure": {"cell": {"a": 9.654, "c": 5.798}, "sites": [["Na", "8h", 0.1228, 0.3343, 0], ["Hg", "2a", 0, 0, 0], ["Br", "8h", 0.1781, 0.6252, 0]], "relaxed_in": "r²SCAN+rVV10", "starting_structure": "a calculated one from the Alexandria database"}, "values": {"filled_shells": {"Hg 5d": {"electrons_per_atom": 10.0, "centre_eV": -4.14, "lower_mark_eV": -4.2, "upper_mark_eV": -4.1}, "Br 4p": {"electrons_per_atom": 5.8, "centre_eV": -0.96, "lower_mark_eV": -1.9, "upper_mark_eV": -0.3}}, "shares_within_0.3_eV_of_the_valence_band_top_percent": {"Br 4p": 63, "the rest": 37}, "shares_within_0.3_eV_of_the_conduction_band_bottom_percent": {"Br 4p": 5, "the rest": 95}, "shares_of_the_highest_filled_state_percent": {"Br 4p": 44, "the rest": 56}, "shares_of_the_lowest_empty_state_percent": {"Br 4p": 5, "the rest": 95}}, "ground_state": {"method": "r²SCAN+rVV10", "program": "our DFT code", "energy_above_hull_meV_per_atom": 109, "magnetic_order": "none"}, "notes_on_the_results": {"notes": ["The rest of the states lies in shells that aren't named, such as most elements' outer s, or in no orbital, as between the atoms. At the conduction-band bottom and highest filled state it is so large that the named shells are a poor description. Most metals' empty p shells aren't projected on, so their neighbours' counts and shares take in part of that weight."]}, "run_times": {"this_property": ["Our DFT code, r²SCAN+rVV10 single point with density of states (9 atoms, 5×5×5 k-mesh, 11×11×11 k-mesh for the density of states): 15 s on 16 vCPUs (Intel Xeon)."]}}